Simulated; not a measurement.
{"material": "amorphous Ti₆₁Pb₃₉ oxide", "nominal_atomic_percent": {"O": 61.69, "Pb": 14.94, "Ti": 23.37}, "how_its_cells_were_made": "The learned potential PET-MAD-S 1.6 cooled 6 melts of about 100 atoms (starting temperature 3100 to 3900 K) at 69 to 85 K/ps, with its pressure corrected to DFT's, to 45% of their starting temperature, and then to 300 K in a few ps. VASP, in r²SCAN+rVV10 without spin, then relaxed each glass's atoms and volume at 0 K. Springs kept the hot anions from pairing. So fast a quench leaves more disorder than a real glass has, and the composition may really crystallise or unmix.", "cell": "Number 2 of 6. One cell's values scatter about the glass's.", "atoms_in_the_cell": {"O": 63, "Pb": 15, "Ti": 24}, "structure": {"method": "A learned potential's quench, last relaxed in r²SCAN+rVV10 by our DFT code.", "cubic_cell_side_angstrom": 11.346, "positions_angstrom": {"O": [[5.15, 4.15, 9.43], [3.64, 1.37, 8.78], [4.64, 1.24, 2.21], [8.52, 4.07, 4.79], [4.65, 8.65, 4.94], [4.83, 8.05, 1.43], [6.36, 7.64, 3.47], [0.75, 3.52, 6.49], [2.02, 0.13, 2.03], [7.91, 9.23, 8.43], [11.02, 11.17, 0.23], [5.88, 4.36, 5.45], [0.2, 8.09, 1.55], [4.07, 6.07, 3.42], [6.68, 2.7, 3.37], [11.09, 4.94, 4.4], [2.49, 9.32, 0.49], [9.41, 8.72, 11.24], [2.06, 5.42, 0.93], [6.77, 0.85, 0.84], [6.18, 7.49, 7.04], [3.64, 7.42, 10.4], [5.8, 0.71, 4.59], [0.73, 1.11, 8.38], [3.73, 2.62, 4.55], [11.14, 7.82, 4.9], [9.45, 6.43, 2.97], [9.23, 3.22, 7.18], [6.55, 6.77, 10.0], [8.65, 9.09, 2.46], [9.1, 3.29, 2.1], [7.64, 7.15, 1.11], [7.34, 4.97, 7.69], [8.32, 0.67, 3.23], [6.13, 0.3, 8.97], [0.52, 2.79, 0.15], [9.85, 6.17, 0.36], [6.06, 10.2, 2.8], [6.83, 9.92, 5.69], [2.52, 8.53, 3.23], [10.82, 9.85, 9.06], [9.91, 5.65, 6.56], [8.38, 11.34, 10.23], [6.62, 2.19, 6.46], [4.44, 10.87, 6.85], [4.49, 10.89, 10.79], [1.62, 6.28, 7.53], [3.31, 11.24, 4.36], [8.41, 7.6, 5.3], [10.25, 2.2, 4.62], [3.09, 3.67, 7.54], [6.49, 9.4, 0.12], [2.21, 2.92, 2.35], [2.55, 10.22, 8.91], [0.83, 10.08, 6.55], [3.55, 2.72, 11.22], [7.06, 4.77, 0.48], [5.08, 9.15, 9.14], [8.68, 4.31, 9.95], [2.18, 4.3, 9.8], [0.04, 10.28, 3.1], [11.06, 4.44, 8.83], [9.07, 6.66, 9.09]], "Pb": [[7.2, 5.37, 2.84], [9.56, 10.06, 4.34], [9.79, 8.21, 7.61], [1.85, 8.21, 5.8], [2.29, 1.68, 6.6], [10.83, 4.75, 1.96], [7.71, 0.11, 7.43], [10.54, 2.35, 9.7], [1.38, 7.1, 10.85], [6.95, 2.97, 10.51], [2.43, 4.54, 4.02], [4.97, 5.44, 7.36], [4.8, 5.74, 0.09], [11.21, 1.08, 2.1], [2.32, 0.39, 11.03]], "Ti": [[2.08, 3.65, 0.51], [8.65, 2.49, 3.58], [9.99, 6.51, 4.8], [4.82, 10.56, 5.11], [4.31, 7.77, 3.25], [0.91, 10.66, 8.21], [9.32, 5.04, 8.29], [5.57, 2.6, 4.85], [3.17, 1.27, 3.05], [6.67, 8.19, 5.38], [4.34, 10.96, 8.68], [1.41, 4.64, 7.99], [3.63, 3.16, 9.36], [1.4, 9.46, 2.17], [6.9, 8.68, 1.9], [7.56, 3.77, 6.4], [8.16, 5.99, 10.85], [6.46, 0.61, 2.7], [9.84, 10.3, 10.57], [10.46, 3.69, 5.68], [4.24, 8.96, 11.18], [6.56, 11.09, 10.79], [9.7, 7.76, 1.45], [6.52, 8.14, 8.76]]}}, "density": {"method": "The volume that VASP's r²SCAN+rVV10 gave after the learned potential's quench.", "known_error": "It was 4% from the measured density (root mean square) in 45 oxide glasses and dense films.", "g_per_cm3": 5.99}, "thermal_conductivity": {"method": "Calculated by the harmonic theory of Allen and Feldman, in r²SCAN+rVV10 without spin, by our plane-wave PAW DFT code. That relaxed the cell's atoms again at its volume, to 0.003 eV/Å, and found its force constants by perturbation theory, at 500 eV and Γ. They were interpolated to 4×4×4 wavevectors, with the long-ranged forces of the Born charges. A mode's diffusivity sums its couplings to the others by the heat flux, and we gave that sum's delta function a Gaussian's standard deviation of 0.99 meV, which is four spacings of the lower half of the modes. The modes have Bose–Einstein statistics, and the structure is frozen at every temperature. Anharmonicity, the long free paths of sound waves, any electrons' heat and a film's interfaces are left out.", "known_error": "It usually reads low, and it failed its check on films. For about 55 bulk oxide glasses at room temperature, it gave a median 0.8 of the measured value, and 0.65 to 1.1 for eight in ten. About a quarter of those were measured as diffusivities, which we multiplied by our own heat capacities. For 19 oxide and nitride films the median was 0.8 too, but that range was 0.5 to 1.6, and it predicted the changes between one laboratory's films no better than assuming none. In–Zn and In–Ga–Zn oxides read 0.45 to 0.75, and no oxide of Hf or Zr could be checked. Other temperatures are nearly unchecked, and the cold values can be much lower still, as Si₃N₄'s was at 100 K.", "at_300_k_w_per_m_k": 0.69, "along_x_y_and_z_at_300_k_w_per_m_k": [0.704, 0.637, 0.73], "by_temperature_w_per_m_k": {"100 K": 0.322, "150 K": 0.463, "200 K": 0.565, "250 K": 0.638, "300 K": 0.69, "400 K": 0.755, "500 K": 0.792, "600 K": 0.814}}, "dielectric_response": {"method": "Perturbation theory in r²SCAN+rVV10 by our DFT code, on a shifted 2×2×2 mesh, with the ions' part from the harmonic modes at Γ. One soft mode can dominate that part in a cell.", "known_error": "These weren't themselves checked against measurements. In 356 oxide cells both constants were a median 2% above those of a method in VASP, whose static constant erred by about 25% against measured oxides. That one was 1.6 to 1.8 times too high for five of nine films with much La or Zr, and only 0.4 to 0.6 of the four highest measured constants, those of Nb₂O₅, SrTa₂O₆, LaLuO₃ and a bismuth borate.", "electronic_dielectric_constant": 5.17, "static_dielectric_constant": 26.7, "mean_born_charges_e": {"O": -2.65, "Pb": 3.29, "Ti": 4.89}}, "run_times": ["r²SCAN+rVV10 relaxation, perturbation theory with a field and Allen–Feldman sums in our DFT code (102 atoms): 760 s on 16 vCPUs (AMD EPYC)."]}